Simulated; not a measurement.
{"material": "amorphous SiO₂/largely crystalline HfO₂ with an oxide layer of 75% Sn and 25% Mo", "family": "dipole layers between amorphous silica and largely crystalline hafnia", "design": {"dopant": "Sn", "codopant": "Mo", "share": 25}, "added_cations_1e14_per_cm2": {"Mo": 1.81, "Sn": 5.44}, "method": "Learned potentials made this structure. NEP89 quenched the two films, and PET-MAD relaxed them, and then, with every mass set to 25 u, melted the middle of the stack at 5000 K, held it at 3200 K for 4.5 ps, cooled it to 1400 K in 9 ps and then to 100 K, and relaxed it. r²SCAN at 500 eV (PAW, Γ point, dipole correction) then relaxed it for up to 12 steps, towards 0.12 eV/Å. Atoms tagged 0 stayed where the potentials put them, and those tagged 2 moved as one body. The undoped stacks' and crystalline oxides' values were calculated beforehand in the DFT code, with the same PAW files. A threshold shift is the vacuum step of a blank, which is the same stack with a layer of HfO₂, less this stack's.", "check_against_measurements": "This method missed its check: for six elements, differences between mean shifts were 0.32 V off, where 0.25 was allowed and predicting no change gives 0.44. That supports a large change's direction, and not its size. The other quantities are unchecked. No measured shift was compared for Mo. No measured shift was compared for Sn.", "limits": "There is no silicon channel, gate metal or fixed charge, and the layer was put at the interface by hand. The potentials have no explicit long-range electrostatics. PET-MAD's energies favour large dipoles more than r²SCAN's do, so it probably exaggerates differences between layers. The slab's free faces can set its gap. The melt's height is fixed by an assumed volume for each oxide, which the added thickness mostly repeats.", "note": "This is one small glass. Its step scatters from glass to glass by 0.6 to 1.2 V, depending on the layer, so only the mean of many is a prediction. A state's shares are as the DFT code divides it among the atoms, and another division would give other shares.", "zero_of_the_shifts": "The blank only adds HfO₂ to HfO₂, which should shift nothing, yet its vacuum step lies 0.26 ± 0.05 V from that of the stack with no layer, for an unknown cause. So the zero of these shifts is unsure by about that much, and those from the blank were mostly more negative than the measured ones. This layer's mean shift is negative from the blank and positive from the stack with no layer, so the calculation doesn't show which way it moves a threshold.", "threshold_shift_of_all_cells_V": {"mean": -0.128, "standard_error": 0.074, "cells": 120, "mean_from_the_stack_with_no_layer": 0.146}, "r2SCAN": {"vacuum_step_hafnia_less_silica_eV": -1.917, "slab_gap_eV": 2.32, "highest_filled_state_shares": {"O": 0.95, "Si": 0.0, "Hf": 0.04, "Sn": 0.01, "Mo": 0.0}, "lowest_empty_state_shares": {"O": 0.42, "Si": 0.0, "Hf": 0.03, "Sn": 0.03, "Mo": 0.53}, "threshold_shift_V": -0.006, "largest_force_left_eV_per_angstrom": 0.949, "dopants": {"Mo": {"effective_coordination_number": 3.94, "oxygen_bond_angstrom": 1.792, "share_of_its_oxygens_on_Si": 0.0, "share_of_its_oxygens_on_Hf": 0.78}, "Sn": {"effective_coordination_number": 5.34, "oxygen_bond_angstrom": 2.043, "share_of_its_oxygens_on_Si": 0.16, "share_of_its_oxygens_on_Hf": 0.8}}, "Si_O_Si_bridges": 46, "oxygens_on_one_Si": 5, "O_O_bonds": 0}, "structure_from_the_learned_potentials": {"cell_angstrom": [10.5, 10.5, 30.0], "elements": "O O O O O Si O Si O O O O Si O Si O Si O Si O O O O Si O Si Si Si O Si O O O Si O Si Si O Si Si O O Si O O Si O Si O O O O O O O Si Si O O O O Si O O O O O O Si O O Si O O O O Hf O Hf Hf Hf Hf O O O O O O O Hf O O O O O O Hf O Hf Hf O O O O O O Hf O O O O Hf O Hf O O O Hf O Hf O O O O Hf O O O O O Hf Hf Hf O O Hf Hf O O Hf O Hf Hf Hf O O O O O O O O O Sn O Mo Sn O Sn O O O O O O O Sn Mo Sn Sn", "tags": "11101000101010011001111111101001000111111101001000110011101000000100001011211122222121222121112122121111212211212121222222112212221211111211211211111111111111111111111111", "positions_angstrom": [[4.415, 1.716, 10.734], [2.459, 7.837, 10.204], [6.941, 5.052, 11.751], [7.817, 4.798, 8.214], [0.432, 4.326, 12.198], [1.522, 1.25, 6.463], [5.402, 3.393, 7.957], [4.64, 0.647, 6.594], [6.296, 9.604, 13.258], [2.52, 8.545, 5.643], [3.675, 4.409, 9.967], [1.077, 5.396, 6.944], [4.52, 0.43, 9.73], [9.558, 6.74, 8.175], [8.636, 4.002, 7.058], [9.393, 1.118, 9.592], [2.718, 7.749, 11.815], [3.071, 0.876, 6.349], [10.462, 2.067, 8.816], [4.081, 8.53, 12.283], [1.506, 8.458, 12.664], [7.434, 6.755, 9.694], [4.598, 1.556, 13.446], [9.803, 5.468, 11.94], [10.348, 1.699, 12.019], [10.42, 8.556, 12.219], [5.585, 8.992, 11.881], [1.106, 8.886, 6.36], [8.874, 5.574, 13.315], [4.436, 5.568, 5.962], [0.708, 10.421, 5.9], [0.771, 2.907, 9.967], [4.964, 9.688, 5.96], [10.241, 6.297, 6.756], [1.336, 2.779, 5.857], [7.935, 10.075, 13.315], [3.989, 5.199, 11.342], [8.124, 0.373, 11.894], [3.981, 2.381, 12.188], [9.54, 0.607, 11.131], [2.86, 6.128, 12.065], [9.316, 5.102, 10.415], [2.011, 4.146, 6.49], [10.324, 9.679, 11.057], [1.316, 8.785, 7.987], [4.153, 4.334, 8.442], [2.354, 2.491, 12.148], [5.995, 3.208, 6.433], [0.04, 7.7, 5.978], [4.352, 5.691, 7.583], [10.206, 7.032, 11.737], [9.2, 8.984, 13.265], [7.597, 3.036, 6.327], [9.241, 5.176, 6.088], [3.066, 10.22, 9.548], [0.883, 2.881, 11.585], [6.565, 6.431, 10.997], [9.753, 3.099, 7.799], [4.991, 6.311, 10.716], [5.626, 4.54, 5.568], [3.855, 8.33, 7.882], [4.02, 8.399, 6.252], [4.667, 7.1, 5.516], [5.421, 1.825, 5.828], [1.115, 1.322, 8.008], [5.516, 9.903, 10.546], [2.792, 3.655, 7.843], [5.012, 0.698, 8.178], [2.661, 8.774, 8.904], [3.067, 4.83, 5.448], [4.481, 3.97, 12.317], [8.626, 5.834, 9.144], [9.066, 0.397, 20.799], [7.675, 5.218, 15.61], [2.232, 2.042, 24.551], [4.183, 5.512, 18.654], [3.91, 9.321, 20.455], [4.25, 8.281, 18.601], [7.482, 8.439, 24.124], [2.23, 5.853, 23.029], [0.481, 8.44, 24.126], [0.482, 3.189, 24.126], [7.482, 6.966, 22.736], [7.082, 5.077, 18.6], [0.481, 9.691, 22.542], [0.17, 8.634, 18.588], [0.482, 1.718, 22.736], [5.732, 7.294, 24.55], [0.482, 4.441, 22.543], [9.551, 7.121, 19.116], [9.229, 9.733, 24.497], [9.086, 3.198, 17.393], [5.724, 5.346, 20.792], [1.364, 3.295, 18.427], [9.23, 2.042, 24.55], [0.57, 0.823, 19.239], [3.982, 8.439, 24.127], [7.48, 1.716, 22.736], [0.223, 4.597, 17.236], [5.731, 5.853, 23.028], [0.415, 5.615, 19.03], [2.224, 3.094, 20.868], [5.705, 8.191, 20.651], [9.338, 6.196, 17.275], [2.231, 7.292, 24.552], [4.159, 4.702, 15.926], [5.73, 0.604, 23.026], [9.231, 7.292, 24.551], [5.671, 6.868, 16.972], [2.286, 5.62, 20.95], [3.979, 4.439, 22.545], [0.568, 9.552, 20.37], [7.481, 9.69, 22.54], [5.859, 7.874, 15.199], [3.979, 9.689, 22.543], [5.601, 6.371, 13.987], [2.229, 9.734, 24.5], [2.23, 0.604, 23.027], [0.482, 6.967, 22.737], [9.231, 0.604, 23.025], [5.731, 2.043, 24.551], [5.73, 4.485, 24.502], [3.601, 7.712, 15.884], [9.128, 5.644, 20.829], [7.481, 3.188, 24.126], [3.981, 1.717, 22.737], [9.456, 3.133, 20.222], [3.981, 6.966, 22.74], [7.479, 4.44, 22.543], [2.228, 4.484, 24.503], [7.269, 3.798, 16.961], [9.231, 5.853, 23.027], [7.675, 4.283, 20.408], [9.484, 0.326, 17.231], [6.598, 3.196, 14.819], [9.076, 1.433, 19.003], [5.841, 6.841, 19.052], [9.231, 4.482, 24.5], [2.192, 8.415, 20.535], [9.283, 6.56, 15.308], [5.732, 9.734, 24.499], [0.629, 4.292, 20.455], [7.513, 9.331, 20.449], [3.981, 3.188, 24.127], [5.146, 9.979, 15.77], [7.606, 7.789, 18.986], [1.994, 5.855, 17.056], [0.228, 0.305, 14.827], [10.438, 8.243, 15.726], [6.698, 7.832, 11.769], [3.888, 0.319, 18.623], [1.937, 10.227, 16.856], [0.143, 5.062, 15.368], [6.88, 4.88, 13.741], [7.738, 7.939, 15.251], [0.198, 9.938, 16.267], [3.696, 9.41, 17.053], [4.293, 2.745, 19.41], [3.826, 4.44, 20.456], [7.215, 2.604, 19.347], [2.443, 0.375, 20.882], [7.371, 0.094, 18.831], [7.756, 0.553, 14.59], [9.342, 8.383, 20.767], [6.04, 2.017, 16.975], [5.644, 0.331, 20.808], [2.367, 1.765, 19.358], [3.711, 6.026, 16.872], [5.724, 1.324, 18.972], [5.917, 1.284, 14.978]]}, "structure_after_r2SCAN": {"cell_angstrom": [10.5, 10.5, 30.0], "elements": "O O O O O Si O Si O O O O Si O Si O Si O Si O O O O Si O Si Si Si O Si O O O Si O Si Si O Si Si O O Si O O Si O Si O O O O O O O Si Si O O O O Si O O O O O O Si O O Si O O O O Hf O Hf Hf Hf Hf O O O O O O O Hf O O O O O O Hf O Hf Hf O O O O O O Hf O O O O Hf O Hf O O O Hf O Hf O O O O Hf O O O O O Hf Hf Hf O O Hf Hf O O Hf O Hf Hf Hf O O O O O O O O O Sn O Mo Sn O Sn O O O O O O O Sn Mo Sn Sn", "tags": "11101000101010011001111111101001000111111101001000110011101000000100001011211122222121222121112122121111212211212121222222112212221211111211211211111111111111111111111111", "positions_angstrom": [[4.4, 1.784, 10.687], [2.519, 7.836, 10.203], [6.912, 5.202, 11.663], [7.817, 4.798, 8.214], [0.479, 4.359, 12.168], [1.522, 1.25, 6.463], [5.402, 3.393, 7.957], [4.64, 0.647, 6.594], [6.286, 9.755, 13.173], [2.52, 8.545, 5.643], [3.664, 4.472, 9.953], [1.077, 5.396, 6.944], [4.496, 0.486, 9.703], [9.558, 6.74, 8.175], [8.636, 4.002, 7.058], [9.412, 1.113, 9.622], [2.852, 7.798, 11.799], [3.071, 0.876, 6.349], [10.462, 2.067, 8.816], [4.194, 8.622, 12.232], [1.681, 8.503, 12.675], [7.455, 6.826, 9.599], [4.757, 1.768, 13.39], [9.952, 5.567, 11.827], [10.36, 1.732, 12.005], [10.661, 8.549, 12.092], [5.67, 9.136, 11.783], [1.106, 8.886, 6.36], [8.951, 5.882, 13.098], [4.436, 5.568, 5.962], [0.708, 10.421, 5.9], [0.796, 2.915, 9.953], [4.964, 9.688, 5.96], [10.241, 6.297, 6.756], [1.336, 2.779, 5.857], [8.056, 9.887, 13.47], [4.041, 5.288, 11.286], [8.294, 0.1, 11.955], [4.028, 2.494, 12.134], [9.615, 0.566, 11.154], [2.971, 6.197, 12.1], [9.326, 5.114, 10.395], [2.011, 4.146, 6.49], [10.544, 9.726, 11.008], [1.316, 8.785, 7.987], [4.153, 4.334, 8.442], [2.394, 2.546, 12.151], [5.995, 3.208, 6.433], [0.04, 7.7, 5.978], [4.352, 5.691, 7.583], [10.519, 7.052, 11.496], [9.508, 8.812, 13.236], [7.597, 3.036, 6.327], [9.241, 5.176, 6.088], [3.064, 10.227, 9.556], [0.91, 2.895, 11.571], [6.56, 6.569, 10.883], [9.753, 3.099, 7.799], [4.988, 6.43, 10.606], [5.626, 4.54, 5.568], [3.855, 8.33, 7.882], [4.02, 8.399, 6.252], [4.667, 7.1, 5.516], [5.421, 1.825, 5.828], [1.115, 1.322, 8.008], [5.573, 10.011, 10.456], [2.792, 3.655, 7.843], [5.012, 0.698, 8.178], [2.661, 8.774, 8.904], [3.067, 4.83, 5.448], [4.525, 4.071, 12.251], [8.626, 5.834, 9.144], [9.396, 1.101, 20.504], [7.831, 5.814, 15.394], [2.544, 2.761, 24.237], [4.42, 6.234, 18.435], [4.218, 10.036, 20.173], [4.607, 8.967, 18.387], [7.793, 9.158, 23.81], [2.542, 6.572, 22.715], [0.793, 9.159, 23.813], [0.794, 3.908, 23.812], [7.794, 7.685, 22.422], [7.346, 5.778, 18.323], [0.792, 10.41, 22.228], [0.459, 9.355, 18.278], [0.794, 2.437, 22.423], [6.044, 8.013, 24.236], [0.794, 5.16, 22.23], [9.858, 7.812, 18.763], [9.541, 10.452, 24.184], [9.315, 3.9, 17.097], [6.008, 6.048, 20.5], [1.545, 3.97, 18.198], [9.542, 2.761, 24.236], [0.868, 1.504, 18.926], [4.294, 9.158, 23.814], [7.792, 2.436, 22.422], [0.446, 5.278, 16.868], [6.042, 6.572, 22.714], [0.793, 6.356, 18.606], [2.516, 3.793, 20.569], [6.045, 8.907, 20.393], [9.548, 6.836, 16.964], [2.543, 8.012, 24.239], [5.095, 4.98, 16.041], [6.042, 1.323, 22.712], [9.543, 8.011, 24.238], [5.93, 7.514, 16.705], [2.592, 6.316, 20.625], [4.291, 5.158, 22.231], [0.863, 10.26, 20.067], [7.792, 10.409, 22.227], [5.771, 8.374, 14.817], [4.291, 10.408, 22.229], [5.63, 6.662, 13.877], [2.54, 10.453, 24.187], [2.542, 1.323, 22.713], [0.793, 7.686, 22.423], [9.543, 1.323, 22.711], [6.043, 2.762, 24.237], [6.042, 5.204, 24.189], [3.785, 8.145, 15.693], [9.468, 6.347, 20.466], [7.793, 3.908, 23.813], [4.293, 2.436, 22.424], [9.736, 3.851, 19.921], [4.293, 7.684, 22.426], [7.791, 5.159, 22.229], [2.54, 5.203, 24.19], [7.421, 4.365, 16.74], [9.543, 6.572, 22.714], [7.989, 4.981, 20.09], [9.75, 1.118, 16.92], [6.985, 3.547, 14.591], [9.374, 2.154, 18.69], [6.162, 7.557, 18.789], [9.542, 5.201, 24.186], [2.497, 9.134, 20.208], [9.404, 7.181, 14.964], [6.043, 10.454, 24.186], [0.936, 5.032, 20.087], [7.85, 10.017, 20.154], [4.293, 3.907, 23.814], [5.317, 10.439, 15.588], [7.909, 8.496, 18.671], [2.524, 5.868, 16.501], [0.45, 0.778, 14.506], [10.366, 8.916, 15.688], [6.761, 7.958, 11.663], [4.124, 0.972, 18.335], [2.186, 10.804, 16.524], [0.348, 5.86, 15.006], [7.021, 5.248, 13.615], [7.739, 8.612, 14.665], [0.402, 10.58, 16.032], [3.867, 9.919, 16.836], [4.571, 3.438, 19.065], [4.123, 5.093, 20.189], [7.466, 3.324, 18.979], [2.738, 1.095, 20.588], [7.697, 0.795, 18.573], [7.93, 0.722, 14.443], [9.661, 9.064, 20.448], [6.315, 2.49, 16.715], [5.925, 1.061, 20.507], [2.644, 2.462, 19.059], [4.199, 6.366, 16.611], [5.992, 1.964, 18.675], [6.22, 1.659, 14.786]]}, "run_times": ["melt and quench of 2 cells with the learned potential PET-MAD, 64 runs (170 atoms): 3,435 to 5,877 s each on 4 vCPUs (AMD EPYC, Intel Xeon).", "r²SCAN relaxation, 128 runs (170 atoms): 149 to 1,060 s each on 16 vCPUs (AMD EPYC, Intel Xeon).", "HSE06 single point, 3 runs (170 atoms): 478 to 799 s each on 16 vCPUs (AMD EPYC, Intel Xeon)."]}